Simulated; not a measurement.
{"formula": "RaEu2NiO5", "space_group": "Immm", "property": "magnetocrystalline anisotropy and orbital moments", "method": {"name": "r²SCAN with spin–orbit coupling, by second variation with a local stand-in for r²SCAN's exchange–correlation kernel in the spins' response", "program": "dft", "known_error": "Our tests hardly cover such a crystal, and so don't give its error."}, "notes": ["These values belong to the calculated collinear order, which may well not be the real one, and another order would have others.", "The finest k-mesh has 1,296 points, with 147 empty bands and a smearing of 0.1 eV.", "An element's sites are numbered as they come in the structure.", "The remaining notes are on the crystal's structure and ground state.", "Nearly all the compounds of Ra from which the hull is built are copies of like elements' compounds, so a missing competing phase is likelier than usual.", "r²SCAN puts Eu's filled 4f levels too high, which narrows the gap of a compound of divalent Eu or closes it, and its volume can be 5% too small. It also binds trivalent Eu too weakly, by about 0.6 eV for each Eu atom beyond its usual error, in our test against measurement.", "Beside the open 4f shell of trivalent Ce, Eu or Yb, the gap in r²SCAN+U usually opens at the 4f levels, and was 4 to 8 times too narrow in our tests on five oxides.", "r²SCAN+U can choose the wrong magnetic order, or give one to a crystal that really has none."], "caution": "Some of these results are doubtful; see the notes after them.", "values": {"anisotropy_constant_MJ_per_m3": null}, "structure": {"cell": {"a": 3.839, "b": 5.908, "c": 11.525}, "sites": [["Ra", "2a", 0, 0, 0], ["Eu", "4j", 0.5, 0, 0.2972], ["Ni", "2c", 0.5, 0.5, 0], ["O", "2d", 0.5, 0, 0.5], ["O", "8l", 0, 0.2373, 0.3532]], "relaxed_in": "r²SCAN+U (U = 2.4 eV on Ni)", "starting_structure": "a guess, made by putting other elements into another crystal's structure, with its cell estimated from like compounds, by learned potentials and a fit to DFT's volumes"}, "ground_state": {"method": "r²SCAN+U", "program": "dft", "energy_above_hull_meV_per_atom": 0, "magnetic_order": "antiferromagnetic"}, "notes_on_the_results": {"notes": ["None of the figures below is given as a value, since r²SCAN loses the gap that the crystal has in its ground state.", "Spin–orbit coupling is added to the collinear state by second variation. In r²SCAN the spin moments within atomic spheres are Eu ±6.01, Ni ±1.46, O2 ±0.03 μB. This calculation leaves out the U, so its moments and gap differ from the ground state's. The magnetic atoms are taken to be those of Eu and Ni.", "The easiest direction comes out as a. Spins along b cost 1.04 meV per magnetic atom more, and along c, the hardest, 2.20. The barrier between the first two is K = 3.81 MJ/m³, to within about 0.17 from the k-points and their smearing. The order has less symmetry than the crystal, and this is for the domain whose spins are reversed by the shortest step along [1 1 −1] and kept by that along [111].", "Orbital moments within atomic spheres, in second variation, with the spins along a and then along b, and positive where parallel to the atom's spin: Eu −0.401 and −0.360; Ni 0.077 and 0.069; O2 0.002 and 0.002 μB.", "Nor is the anisotropy settled, since self-consistent runs change it by 63.33 meV per magnetic atom, which is more than its size, as where they fill the orbitals in different ways.", "In the calculated order, Ni spins are opposed in all of the Ni–Ni pairs at 3.84 Å. In the calculated order, Eu spins are opposed in half of the Eu–Eu pairs at 3.69 Å and in all at 3.84 Å. The real crystal's pattern can be another.", "The remaining notes are on the crystal's structure and ground state.", "Its Eu has a moment of about 6 μB, which marks it as trivalent, or nearly so. The real trivalent ion has no moment in its ground state, since its orbital moment, which is left out here, cancels its spin. r²SCAN+U also puts its one empty majority-spin 4f level at or just above the Fermi level, which closes any real gap or makes it far too narrow."]}, "run_times": {"this_property": ["r²SCAN single point with force-theorem magnetic anisotropy, 3 runs (18 atoms, spin-polarised): from 33 s (60 k-points) to 12 min (162 k-points, 1,296-point k-mesh for the non-self-consistent bands) on 16 vCPUs, summing to 14 min.", "pymatgen, Ewald sums of magnetic dipoles: 1 s on 4 vCPUs (Intel Xeon).", "r²SCAN+SOC single point, 4 runs (18 atoms, 1,296 k-points): 76 min to 2.6 h each on 32 vCPUs (Intel Xeon), summing to 6.9 h.", "Together these used 224 vCPU-hours."]}}